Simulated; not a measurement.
{"formula": "CaLaBi6", "space_group": "P4/mmm", "property": "surface energy and work function", "of": {"face": "(1 1 2)", "termination": "CaLaBi6, with CaLaBi6 at 2.86 Å beneath it as cut"}, "method": {"name": "r²SCAN+rVV10 on a slab", "program": "dft", "known_error": "In our r²SCAN tests, work functions were 0.2 eV too low on average and up to 0.7 (37 faces of 16 crystals), and five elements' mean surface energies within 21% of measurement; compounds' are untested."}, "notes": ["The surface stress is rough: in our test on one face of a metal, it went from 0.8 to 1.9 N/m with the mesh and the thickness.", "The cut breaks 14.1 Bi–Bi (3.49 to 3.55 Å), 7.0 Ca–Bi (3.49 Å) and 7.0 La–Bi (3.49 to 3.55 Å) bonds per nm², for the two new faces together.", "The slab is bare and stoichiometric. A learned potential (PET-OMat) chose its cut and starting positions, from which r²SCAN+rVV10 relaxed it. A reconstruction may have been missed, and no other thickness was tried.", "The values leave out spin–orbit coupling."], "structure": {"cell": {"a": 4.929, "c": 10.043}, "sites": [["Ca", "1a", 0, 0, 0], ["La", "1b", 0, 0, 0.5], ["Bi", "1c", 0.5, 0.5, 0], ["Bi", "1d", 0.5, 0.5, 0.5], ["Bi", "4i", 0, 0.5, 0.2458]], "relaxed_in": "r²SCAN+rVV10", "starting_structure": "a calculated one from the Alexandria database", "slab": {"atoms": 32, "thickness_A": 11.5, "surface_cell": {"a": 6.97, "b": 12.23, "gamma": 90.0}}}, "values": {"surface_energy_J_per_m2": 0.56, "work_function_eV": 3.95, "tensile_surface_stress_averaged_over_directions_N_per_m": 1.1, "outer_atoms_move_out_from_slab_middle_A": {"Bi": 0.01, "Ca": -0.13, "La": -0.32}}, "ground_state": {"method": "r²SCAN+rVV10", "program": "dft", "energy_above_hull_meV_per_atom": 39, "magnetic_order": "none"}, "notes_on_the_results": {"notes": ["The remaining notes are on the crystal's structure and ground state.", "Spin–orbit coupling takes the ground state's density of states at the Fermi level from 0.48 to 0.60 per eV per atom."]}, "run_times": {"this_property": ["The learned potential PET-OMat, first guess at the structure, which DFT may not use (8 atoms): 8 s on 4 vCPUs (AMD EPYC).", "The learned potential PET-OMat, screening and relaxations of candidate slabs, 3 runs (at most 112 atoms): from 25 s (1 face) to 2.9 min (13 faces) on 16 vCPUs (AMD EPYC), summing to 3.8 min.", "r²SCAN+rVV10 relaxation in a fixed cell, 6 runs (cell with vacuum): from 21 s (16 atoms, 64 k-points, 4 steps) to 2.8 min (32 atoms, 36 k-points, 6 steps) on 16 vCPUs, summing to 7.8 min.", "r²SCAN+rVV10 single point, 11 runs: from 9 s (8 atoms, 847 k-points) to 65 s (32 atoms, 40 k-points, cell with vacuum) on 16 vCPUs, summing to 6.6 min.", "Together these used 4.9 vCPU-hours.", "These runs were for 6 cuts of its faces together."]}}